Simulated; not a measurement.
{"material": "amorphous SrTiO₃", "defect": "interstitial Al", "method": "These results are calculated by density functional theory, in the hybrid HSE06 unless a key names another functional. The film is modelled by 6 periodic cells, with no surface, which were chosen from 8 for a low energy and a wide gap. First the learned potential PET-MAD-S 1.6 quenched them from the melt at about 60 K/ps, with springs to keep hot anions from pairing. r²SCAN then aged each by keeping whichever of over 100 local disturbances lowered it, and r²SCAN+rVV10 relaxed it to zero stress. Plain r²SCAN then relaxed its atoms once more. Each site is a random hollow of a cell. The film only relaxes about the defect, and isn't melted or annealed with it, so an impurity that was there during growth may be bonded otherwise. The search can move the defect by a bond or more, and to another place at each charge. Our plane-wave PAW DFT code relaxed each charge at fixed volume and spin, first in r²SCAN (500 eV) from distorted starts and from the neighbouring charges' structures, and then in HSE06 (450 eV) from the best of those, at Γ. Spin–orbit coupling and zero-point motion are left out. Charged cells have Kumagai and Oba's correction, and vertical levels that of Gake et al., both in our own code, with the film's dielectric constants from perturbation theory in r²SCAN, at Γ in one to three of its cells.", "known_error": "In our tests, mostly on vacancies, H and main-group guests in oxides and nitrides, a site's thermodynamic level in HSE06 moved by 0.05 eV in VASP at the same structures (root mean square), by 0.2 in a cell four times as large, and by 0.2 with 60% more starts, which moved a mean of six sites by 0.1. Most hardly moved, and a few by 1 eV or more. Those starts moved HSE06's vertical levels by 0.4 eV, and formation energies in both HSE06 and r²SCAN by 0.2, apart from two sites in Si₃N₄. Where we compared them, HSE06's gaps of such cells lay from about 1.5 eV under measured ones (SiO₂ and AlN) to about 1 over (Nb₂O₅), so whether a level near an edge is in a real film's gap isn't settled.", "check_against_measurements": "In HSE06, eleven vertical levels in amorphous oxides were 0.9 eV from measured absorption, photoemission and detrapping energies (root mean square), which misses our bar of 0.6, though an absorption also has the attraction that these leave out. The error in a change was 1.2 eV, against 2.1 for predicting none. HSE06's thermodynamic levels in two silicate glasses failed against redox potentials in melts: under 80% of pairs were in order, and changes were worse than predicting none. A melt compensates each charge and these cells don't, and the errors follow the defect's charge, by about 1 eV for each unit.", "warnings": [], "definitions": "A level is the Fermi level at which two relaxed charges are equal in energy, whatever barrier lies between them. A vertical level keeps the atoms of its first charge, and has no attraction between electron and hole. Each method's edges are its own highest filled and lowest empty levels of the same cell with nothing added. They can be tail states, and they and the film's own traps can lie on the miscoordinated atoms that a fast quench leaves. U is the level at which a charge gains an electron less that at which it loses one. It is given only at sites where every carrier is on or beside the defect, and the spin on the Al changes in both steps with no bond between anions made or broken, so its mean needn't be the difference of the mean levels. A carrier counts as spread if under about half of it lies in a sphere of 15 atoms' volume. So small a cell can't hold a shallow, hydrogen-like state. A state with no unpaired electron is spin-restricted. Each method has its own state of each charge, which is the lowest that it found, except that one with a spread carrier has to be 0.7 eV lower to count, and one with a carrier trapped elsewhere 0.5 eV. Charges that weren't tried can be lower, as the film itself can trap further carriers. A bond is any contact within 0.45 Å of the covalent radii's sum that no third atom bridges at over 80°. Formation energies have the Fermi level at the method's own valence edge, and exchange atoms with fcc Al. They leave out what the glass itself gained, where undoing the defect shows a gain. If the Al held all the change, its formal valence would be the charge. An atom's spin or share is that in its Voronoi cell.", "charges_tried": ["+3", "+2", "+1"], "site": "6 of 6", "place_angstrom": [-0.05, 11.48, 1.61], "the_host_cells_atoms_by_number_of_bonds_in_r2scan": {"O": {"3": 15, "4": 42, "5": 6}, "Sr": {"6": 11, "7": 8, "8": 1, "9": 1}, "Ti": {"4": 4, "5": 14, "6": 3}}, "structure_before_relaxing_made_from_the_r2scan_host": {"lattice_angstrom": [[11.464, -0.147, -0.447], [-0.154, 11.948, -0.421], [-0.447, -0.413, 11.428]], "positions_angstrom": {"O1": [4.31, 3.38, 9.36], "O2": [9.69, 2.87, 1.45], "O3": [8.08, 9.52, 4.26], "O4": [0.43, 6.87, 7.25], "O5": [6.58, 5.36, 3.87], "O6": [7.07, 0.87, 1.46], "O7": [7.52, 3.92, 6.36], "O8": [5.19, -0.93, 2.92], "O9": [7.19, 2.65, 3.82], "O10": [8.88, 6.12, 5.21], "O11": [7.05, 2.69, 9.05], "O12": [3.0, 1.27, 5.42], "O13": [4.78, 1.73, 2.46], "O14": [0.93, 8.01, 1.34], "O15": [8.18, -0.38, 10.66], "O16": [4.66, 0.26, 7.65], "O17": [10.14, 4.43, 7.77], "O18": [1.79, -0.39, 3.72], "O19": [7.83, 6.13, 10.12], "O20": [3.42, 10.36, 5.35], "O21": [0.75, 3.83, 2.87], "O22": [0.67, 9.39, 8.2], "O23": [5.13, 7.46, 9.71], "O24": [3.5, 4.39, 2.93], "O25": [7.54, 9.97, 1.96], "O26": [10.21, 2.98, 10.03], "O27": [7.76, 8.87, 10.9], "O28": [2.24, 0.09, 9.33], "O29": [3.18, 11.22, 0.6], "O30": [6.79, 10.86, 7.37], "O31": [3.06, 5.73, 0.04], "O32": [0.88, 8.82, 4.51], "O33": [1.3, 3.81, 8.76], "O34": [4.83, 3.07, 6.74], "O35": [3.97, 6.83, 6.81], "O36": [10.84, 1.75, 5.72], "O37": [5.46, 8.34, 3.36], "O38": [3.59, 8.27, 0.69], "O39": [1.95, 7.58, 9.74], "O40": [10.67, 0.25, 8.13], "O41": [9.93, 7.79, 8.66], "O42": [2.42, 6.94, 3.24], "O43": [9.62, 3.89, 3.94], "O44": [1.74, 13.85, 0.25], "O45": [2.19, 4.71, 5.31], "O46": [6.28, 3.77, 1.0], "O47": [10.16, 11.2, 3.99], "O48": [0.96, -0.41, 6.83], "O49": [0.28, 11.16, 10.4], "O50": [0.02, 6.1, 3.89], "O51": [5.96, 10.94, -0.27], "O52": [9.46, 11.41, 1.33], "O53": [9.42, 10.22, 6.47], "O54": [11.48, 5.94, 9.88], "O55": [5.78, 5.48, 8.02], "O56": [9.65, 5.66, 1.39], "O57": [6.95, 8.0, 7.32], "O58": [5.99, 10.86, 4.99], "O59": [8.29, 12.49, 5.51], "O60": [6.77, 7.04, 0.91], "O61": [4.46, 1.14, -0.2], "O62": [4.41, 9.28, 7.78], "O63": [10.13, 8.52, 2.48], "Sr64": [3.89, 3.49, 0.31], "Sr65": [10.22, 7.59, -0.14], "Sr66": [6.01, 0.56, 9.74], "Sr67": [2.36, 1.96, 3.14], "Sr68": [8.29, 5.99, 7.67], "Sr69": [3.59, 9.28, 10.15], "Sr70": [4.72, 6.38, 1.99], "Sr71": [8.01, 7.13, 2.96], "Sr72": [2.77, 2.01, 7.79], "Sr73": [3.09, 5.48, 8.91], "Sr74": [3.0, 9.61, 2.59], "Sr75": [2.31, 8.43, 6.42], "Sr76": [10.79, 1.31, -0.15], "Sr77": [4.66, 5.04, 5.36], "Sr78": [9.36, 1.48, 3.55], "Sr79": [5.55, 1.36, 5.23], "Sr80": [10.24, 8.23, 5.43], "Sr81": [8.5, 9.7, 8.68], "Sr82": [-0.11, 4.65, 6.13], "Sr83": [9.02, 2.29, 7.72], "Sr84": [8.36, 4.29, -0.25], "Ti85": [6.25, 9.88, 3.34], "Ti86": [-0.22, 4.34, 9.6], "Ti87": [1.97, 5.11, 3.6], "Ti88": [6.66, 7.31, 10.78], "Ti89": [2.22, 7.31, 0.08], "Ti90": [5.35, 7.49, 7.83], "Ti91": [0.61, 7.66, 3.21], "Ti92": [0.2, 7.6, 8.84], "Ti93": [10.5, 12.01, 5.73], "Ti94": [10.42, 4.31, 2.32], "Ti95": [2.57, 0.51, -0.16], "Ti96": [5.1, 0.06, 1.31], "Ti97": [4.94, 10.64, 6.63], "Ti98": [9.34, 10.14, 2.73], "Ti99": [2.25, -0.34, 5.41], "Ti100": [7.82, 10.8, 5.8], "Ti101": [5.7, 3.65, 8.21], "Ti102": [0.48, 11.2, 8.55], "Ti103": [7.86, 11.07, 0.25], "Ti104": [7.96, 4.55, 4.74], "Ti105": [6.44, 2.46, 2.19], "Al106": [-0.05, 11.48, 1.61]}}, "gap_in_hse06_ev": 4.64, "gap_in_r2scan_ev": 3.29, "levels": [{"charges": "+3/+2", "above_valence_edge_in_hse06_ev": 3.69, "below_conduction_edge_in_hse06_ev": 0.95, "above_valence_edge_in_r2scan_ev": 2.89, "notes_on_hse06": ["Here a carrier lies mainly on the film's atoms beyond the defect's first neighbours at charge +2, in a trap that the film has anyway or that the defect made."]}, {"charges": "+2/+1", "above_valence_edge_in_hse06_ev": 3.56, "below_conduction_edge_in_hse06_ev": 1.08, "above_valence_edge_in_r2scan_ev": 3.08, "notes_on_hse06": ["Here a carrier lies mainly on the film's atoms beyond the defect's first neighbours at charge +2 and +1, in a trap that the film has anyway or that the defect made."]}, {"charges": "+3/+1", "above_valence_edge_in_hse06_ev": 3.62, "below_conduction_edge_in_hse06_ev": 1.02, "above_valence_edge_in_r2scan_ev": 2.99, "notes_on_hse06": ["Here a carrier lies mainly on the film's atoms beyond the defect's first neighbours at charge +1, in a trap that the film has anyway or that the defect made."]}], "states_in_hse06": [{"charge": "+3", "unpaired_electrons": 0, "lowest_of_the_charges_tried_at_fermi_levels": "below 3.62 eV", "formation_energy_in_r2scan_ev": -9.3, "correction_included_in_hse06_ev": 1.06, "bonds_of_the_added_Al": "O at 1.75, O at 1.75, O at 1.80, O at 1.83 Å", "unpaired_electrons_tried_in_either_method": [0], "starts": {"HSE06": 1, "r²SCAN": 10}, "largest_force_ev_per_angstrom": 0.023, "relaxed_positions_of_atoms_that_moved_over_0.15_angstrom": {"O1": [4.13, 3.28, 9.31], "O3": [8.33, 9.7, 4.23], "O4": [0.67, 6.73, 7.47], "O5": [6.4, 5.22, 3.71], "O6": [7.07, 1.01, 1.28], "O8": [5.46, -0.78, 2.8], "O9": [6.88, 2.77, 3.83], "O10": [8.72, 6.05, 5.15], "O12": [2.82, 0.97, 5.23], "O13": [4.62, 1.87, 2.61], "O14": [1.0, 8.51, 1.49], "O18": [1.88, -0.95, 3.46], "O21": [0.9, 3.94, 2.81], "O24": [3.8, 4.41, 3.11], "O25": [8.11, 10.8, 2.01], "O26": [9.98, 3.16, 10.07], "O28": [2.12, -0.03, 9.3], "O29": [2.23, 10.84, 0.41], "O30": [6.91, 10.95, 7.3], "O31": [3.0, 5.85, 0.12], "O32": [1.0, 8.77, 4.75], "O33": [1.26, 3.72, 9.25], "O35": [3.93, 6.93, 6.92], "O36": [11.43, 1.97, 5.57], "O37": [5.97, 8.58, 3.13], "O39": [1.94, 7.68, 9.87], "O40": [10.82, 0.54, 7.85], "O41": [9.86, 7.67, 8.31], "O44": [1.52, 13.72, 0.23], "O46": [5.85, 4.02, 1.12], "O47": [10.47, 11.47, 3.75], "O48": [1.0, -0.53, 6.71], "O49": [-0.09, 11.28, 10.14], "O50": [0.17, 6.11, 3.94], "O52": [10.75, 10.63, 1.13], "O54": [11.41, 6.07, 10.01], "O55": [5.66, 5.4, 8.05], "O58": [6.15, 10.92, 4.93], "O59": [8.66, 12.58, 5.42], "O60": [6.95, 6.91, 0.92], "O61": [4.22, 0.85, 0.01], "O62": [4.53, 9.37, 7.85], "O63": [10.27, 8.42, 2.73], "Sr64": [3.46, 3.46, 0.0], "Sr65": [10.2, 7.53, 0.05], "Sr67": [2.13, 1.85, 3.09], "Sr69": [3.62, 9.39, 10.26], "Sr70": [4.81, 6.41, 1.78], "Sr72": [2.56, 1.91, 7.65], "Sr73": [2.92, 5.52, 8.92], "Sr74": [3.63, 9.35, 2.91], "Sr75": [2.33, 8.58, 6.73], "Sr76": [10.69, 1.42, -0.35], "Sr77": [4.66, 5.16, 5.56], "Sr78": [8.79, 1.49, 3.22], "Sr79": [5.3, 1.3, 5.14], "Sr80": [10.24, 8.2, 5.66], "Sr84": [8.18, 4.3, -0.1], "Ti85": [6.67, 10.15, 3.29], "Ti86": [-0.33, 4.42, 9.7], "Ti89": [2.26, 7.46, 0.16], "Ti91": [0.68, 7.74, 3.38], "Ti93": [10.69, 12.36, 5.53], "Ti95": [2.3, 0.38, -0.23], "Ti96": [5.39, 0.54, 1.5], "Ti97": [5.09, 10.64, 6.63], "Ti98": [9.82, 10.23, 2.67], "Ti99": [2.18, -0.66, 5.28], "Ti100": [8.04, 10.91, 5.8], "Ti101": [5.52, 3.58, 8.23], "Ti102": [0.33, 11.21, 8.39], "Ti103": [7.66, 11.04, 0.11], "Ti105": [5.57, 3.59, 2.77], "Al106": [0.98, 10.34, 1.54]}}, {"charge": "+2", "unpaired_electrons": 1, "carriers": "some trapped elsewhere in the film", "formation_energy_in_r2scan_ev": -6.41, "correction_included_in_hse06_ev": 0.72, "bonds_of_the_added_Al": "O at 1.74, O at 1.75, O at 1.79, O at 1.83 Å", "atoms_with_most_spin": [{"atom": "Ti85", "spin": 0.83, "from_the_added_atom_angstrom": 6.0, "bonds": "O at 1.78, O at 1.99, O at 2.06, O at 2.07, O at 2.08 Å"}], "other_minima": [{"uncorrected_energy_over_this_in_hse06_ev": 0.45, "unpaired_electrons": 1}], "unpaired_electrons_tried_in_either_method": [1], "starts": {"HSE06": 2, "r²SCAN": 22}, "largest_force_ev_per_angstrom": 0.037, "relaxed_positions_of_atoms_that_moved_over_0.15_angstrom": {"O1": [4.11, 3.23, 9.31], "O3": [8.44, 9.72, 4.35], "O4": [0.74, 6.68, 7.49], "O5": [6.42, 5.2, 3.7], "O6": [7.04, 0.99, 1.29], "O8": [5.37, -0.74, 2.82], "O9": [6.85, 2.75, 3.81], "O10": [8.71, 6.03, 5.14], "O11": [6.9, 2.67, 9.09], "O12": [2.81, 0.95, 5.2], "O13": [4.56, 1.91, 2.55], "O14": [0.99, 8.46, 1.49], "O18": [1.91, -0.99, 3.42], "O21": [0.91, 3.94, 2.78], "O22": [0.53, 9.34, 8.16], "O24": [3.81, 4.44, 3.11], "O25": [8.17, 10.86, 2.02], "O26": [9.96, 3.18, 10.07], "O27": [7.71, 8.8, 11.07], "O28": [2.05, -0.07, 9.26], "O29": [2.13, 10.77, 0.3], "O30": [6.95, 10.95, 7.37], "O31": [3.01, 5.85, 0.12], "O32": [0.99, 8.77, 4.77], "O33": [1.26, 3.72, 9.29], "O36": [11.51, 2.01, 5.46], "O37": [5.96, 8.48, 3.11], "O39": [1.95, 7.67, 9.86], "O40": [10.9, 0.67, 7.77], "O41": [9.88, 7.66, 8.24], "O44": [1.47, 13.68, 0.19], "O46": [5.85, 4.01, 1.1], "O47": [10.51, 11.53, 3.7], "O48": [0.98, -0.53, 6.66], "O49": [-0.21, 11.27, 10.06], "O50": [0.17, 6.09, 3.93], "O52": [10.76, 10.56, 1.12], "O53": [9.56, 10.35, 6.7], "O54": [11.4, 6.08, 10.0], "O55": [5.65, 5.36, 8.06], "O58": [6.2, 10.96, 5.0], "O59": [8.7, 12.6, 5.4], "O60": [6.98, 6.82, 0.89], "O61": [4.15, 0.78, -0.01], "O62": [4.56, 9.36, 7.85], "O63": [10.27, 8.39, 2.74], "Sr64": [3.43, 3.44, 0.0], "Sr65": [10.2, 7.54, 0.08], "Sr67": [2.07, 1.81, 3.07], "Sr69": [3.62, 9.39, 10.26], "Sr70": [4.84, 6.43, 1.79], "Sr72": [2.55, 1.87, 7.64], "Sr73": [2.93, 5.51, 8.91], "Sr74": [3.69, 9.32, 2.95], "Sr75": [2.35, 8.58, 6.73], "Sr76": [10.66, 1.44, -0.37], "Sr77": [4.67, 5.14, 5.56], "Sr78": [8.76, 1.47, 3.2], "Sr79": [5.27, 1.25, 5.09], "Sr80": [10.23, 8.29, 5.67], "Sr81": [8.46, 9.56, 8.73], "Sr84": [8.15, 4.34, -0.11], "Ti85": [6.71, 10.09, 3.29], "Ti86": [-0.34, 4.43, 9.7], "Ti89": [2.27, 7.46, 0.16], "Ti91": [0.67, 7.74, 3.4], "Ti93": [10.73, 12.43, 5.46], "Ti95": [2.25, 0.34, -0.28], "Ti96": [5.35, 0.5, 1.51], "Ti97": [5.16, 10.66, 6.64], "Ti98": [9.83, 10.23, 2.69], "Ti99": [2.18, -0.69, 5.25], "Ti100": [8.09, 10.93, 5.82], "Ti101": [5.51, 3.55, 8.23], "Ti102": [0.23, 11.2, 8.32], "Ti103": [7.65, 11.05, 0.15], "Ti105": [5.56, 3.57, 2.75], "Al106": [0.99, 10.29, 1.53]}}, {"charge": "+1", "unpaired_electrons": 2, "carriers": "some trapped elsewhere in the film", "lowest_of_the_charges_tried_at_fermi_levels": "above 3.62 eV", "formation_energy_in_r2scan_ev": -3.32, "correction_included_in_hse06_ev": 0.41, "bonds_of_the_added_Al": "O at 1.73, O at 1.75, O at 1.80, O at 1.80 Å", "atoms_with_most_spin": [{"atom": "Ti98", "spin": 0.88, "from_the_added_atom_angstrom": 3.0, "bonds": "O at 1.88, O at 1.96, O at 2.02, O at 2.02, O at 2.30 Å"}, {"atom": "Ti85", "spin": 0.86, "from_the_added_atom_angstrom": 6.1, "bonds": "O at 1.77, O at 1.99, O at 2.08, O at 2.08, O at 2.09 Å"}], "other_minima": [{"uncorrected_energy_over_this_in_hse06_ev": 0.86, "unpaired_electrons": 0}], "unpaired_electrons_tried_in_either_method": [0, 2], "starts": {"HSE06": 2, "r²SCAN": 35}, "largest_force_ev_per_angstrom": 0.019, "relaxed_positions_of_atoms_that_moved_over_0.15_angstrom": {"O1": [3.99, 3.07, 9.38], "O3": [8.41, 10.03, 4.31], "O4": [0.99, 6.62, 7.65], "O5": [6.84, 5.63, 3.77], "O6": [6.29, 1.54, 1.46], "O7": [7.55, 4.32, 6.3], "O8": [5.12, -0.62, 2.96], "O9": [6.21, 2.82, 3.9], "O10": [9.13, 6.48, 5.27], "O11": [6.74, 2.72, 9.04], "O12": [2.5, 0.79, 5.18], "O13": [3.85, 1.82, 2.32], "O14": [0.79, 8.5, 1.36], "O15": [7.85, -0.4, 10.84], "O16": [4.57, 0.1, 7.7], "O17": [10.33, 4.39, 7.77], "O18": [1.79, -1.08, 3.31], "O19": [7.84, 5.92, 9.98], "O21": [0.86, 3.97, 2.85], "O22": [0.61, 9.33, 7.8], "O23": [4.94, 7.28, 9.77], "O24": [3.82, 4.45, 3.06], "O25": [7.96, 11.09, 1.93], "O26": [9.8, 2.92, 10.01], "O27": [7.58, 8.75, 10.95], "O28": [1.77, -0.08, 9.07], "O29": [1.96, 10.7, 0.07], "O31": [3.13, 5.78, 0.19], "O32": [1.2, 8.76, 4.55], "O33": [1.26, 3.47, 9.44], "O34": [4.59, 2.89, 6.73], "O35": [4.82, 7.24, 6.12], "O36": [11.66, 2.23, 5.37], "O37": [6.04, 8.66, 2.95], "O39": [1.72, 7.64, 10.1], "O40": [10.92, 0.82, 7.51], "O41": [10.12, 7.73, 8.8], "O42": [2.29, 6.9, 2.63], "O44": [1.2, 13.52, 0.1], "O45": [2.35, 5.33, 5.19], "O46": [5.72, 4.09, 1.06], "O47": [10.34, 12.26, 3.31], "O48": [0.51, -0.67, 6.26], "O49": [-0.58, 11.19, 9.76], "O51": [5.73, 11.01, -0.12], "O52": [10.75, 10.88, 0.88], "O53": [9.48, 10.43, 6.76], "O54": [11.45, 5.5, 10.41], "O55": [5.11, 5.37, 8.0], "O57": [7.03, 7.85, 8.07], "O58": [6.11, 11.05, 5.07], "O59": [8.62, 12.74, 5.41], "O60": [6.98, 6.89, 0.7], "O61": [3.88, 0.71, -0.19], "O63": [10.32, 8.66, 2.74], "Sr64": [3.11, 3.34, 0.05], "Sr65": [10.23, 7.38, -0.24], "Sr66": [5.66, 0.67, 9.87], "Sr67": [1.32, 1.57, 3.15], "Sr68": [8.6, 6.09, 7.73], "Sr70": [5.0, 6.33, 1.78], "Sr71": [8.15, 7.39, 2.81], "Sr72": [2.35, 1.88, 7.71], "Sr73": [2.8, 5.44, 9.19], "Sr74": [3.68, 9.25, 2.98], "Sr75": [2.57, 8.04, 6.33], "Sr76": [10.42, 1.24, -0.21], "Sr77": [4.97, 4.94, 5.39], "Sr78": [8.36, 1.76, 3.25], "Sr79": [4.87, 1.1, 5.1], "Sr80": [10.38, 8.73, 5.35], "Sr81": [8.57, 9.71, 8.83], "Sr82": [0.0, 4.9, 6.08], "Sr83": [8.78, 2.51, 7.73], "Sr84": [8.04, 4.31, -0.08], "Ti85": [6.6, 10.29, 3.3], "Ti86": [-0.36, 4.18, 9.82], "Ti87": [2.13, 5.21, 3.47], "Ti88": [6.63, 7.12, 10.52], "Ti89": [2.26, 7.31, 0.46], "Ti91": [0.51, 7.81, 3.21], "Ti92": [0.39, 7.84, 8.82], "Ti93": [10.66, 12.7, 5.19], "Ti95": [2.05, 0.29, -0.47], "Ti96": [4.91, 0.46, 1.5], "Ti97": [5.06, 10.58, 6.71], "Ti98": [9.81, 10.61, 2.58], "Ti99": [2.02, -0.9, 5.18], "Ti100": [8.0, 11.06, 5.85], "Ti101": [5.28, 3.54, 8.26], "Ti102": [-0.05, 11.26, 8.07], "Ti103": [7.48, 10.82, 0.15], "Ti104": [8.16, 5.02, 4.79], "Ti105": [5.22, 3.14, 2.46], "Al106": [0.85, 10.3, 1.37]}}]}